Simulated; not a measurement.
{"formula": "La3Rh4Sb4", "space_group": "Immm", "property": "Mössbauer parameters", "of": {"nucleus": "121Sb"}, "method": {"name": "r²SCAN", "program": "dft", "known_error": "In our tests its isomer shifts missed 16 measured ones by 0.5 mm/s on average, and its quadrupole couplings missed 83 measured ones of various elements, three of them Sb's, by 10% in the median."}, "notes": ["The parameters are for atoms at rest. Velocities are for the γ ray of 37.13 keV. The coupling is eQVzz, for the ground level's tabulated quadrupole moment Q of −543 mb (Stone, IAEA, INDC(NDS)-0833, 2021). A site's number counts its element's sites in the structure's order.", "The isomer shift is against InSb, from the density at the nucleus by a straight line that is fitted to the measured shifts of 16 sites. In our tests that line put InSb itself at +0.47 mm/s, and not at zero. How well it ranks similar crystals hasn't been tested.", "Spin–orbit coupling is left out, which can move the gradients at and beside Sb. In our tests it moved some heavy elements' by next to nothing, and Bi's in Bi₂Se₃ by over half."], "values": {"sites": {"Sb1": {"isomer_shift_mm_per_s": 1.45, "quadrupole_coupling_mm_per_s": -12.08, "Vzz_1e21_V_per_m2": 27.6, "asymmetry": 0.16, "Vzz_axis": "along c"}, "Sb2": {"isomer_shift_mm_per_s": 2.07, "quadrupole_coupling_mm_per_s": 3.68, "Vzz_1e21_V_per_m2": -8.38, "asymmetry": 0.2, "Vzz_axis": "along c (towards a neighbouring Rh)"}}, "mean_isomer_shift_mm_per_s": 1.76}, "structure": {"cell": {"a": 4.284, "b": 4.474, "c": 27.021}, "sites": [["La", "2a", 0, 0, 0], ["La", "4j", 0.5, 0, 0.3526], ["Rh", "4i", 0, 0, 0.2505], ["Rh", "4j", 0.5, 0, 0.0997], ["Sb", "4i", 0, 0, 0.446], ["Sb", "4j", 0.5, 0, 0.1951]], "relaxed_in": "r²SCAN", "starting_structure": "a calculated one from the Open Quantum Materials Database"}, "ground_state": {"method": "r²SCAN", "program": "dft", "energy_above_hull_meV_per_atom": 13, "magnetic_order": "none"}, "notes_on_the_results": {"notes": ["By Löwdin's projections, Sb1's valence shell holds 1.50 s and 3.60 p electrons, of which the p orbital along the axis of Vzz holds 1.01 electrons, and the two across it 1.30 each on average; Sb2's valence shell holds 1.49 s and 3.44 p electrons, of which the p orbital along the axis of Vzz holds 1.17 electrons, and the two across it 1.13 each on average. These counts move charge from anions to cations, so they compare only between sites with like neighbours, and to about 0.03 electron. In our tests such counts followed large changes of a gradient, but not always those of about 10%. In a few test crystals an s electron was worth about −19 mm/s of shift, and a p electron +1."]}, "run_times": {"this_property": ["r²SCAN single point with electric field gradients, 2 runs (11 atoms): 15 s (400 k-points) and 20 s (768 k-points) on 16 vCPUs (AMD EPYC).", "r²SCAN single point (11 atoms, 400 k-points): 19 s on 16 vCPUs (AMD EPYC).", "Together these used 14 vCPU-minutes."]}}